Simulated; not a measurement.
{"series": "on α-cristobalite SiO₂(101) with 4.9 single silanols per nm²: first HfCl₄ binds at O–H and loses Cl as HCl; then H₂O replaces the grafted group's Cl with OH, releasing HCl (three times); and in this step HfL₄ binds at the grafted group's O–H and loses L as HL", "what_changes": "the ligand L", "about": "These values are gathered from the members' own records, and the series may have further members that aren't given here. A pair of members is compared in the methods that have both. The methods disagree on it if two put it in opposite orders, each by more than any stated margin, and it's otherwise too close to tell if one is within that margin. Signs are counted likewise. A percentage is null where the mean size is within the margin. Agreement between methods doesn't show that they're right.", "quantities": [{"quantity": "the barrier from the lowest earlier minimum on the surface to the saddle, in eV", "methods_and_checks": ["Plane-wave PAW DFT on slabs in the DFT code, with no zero-point terms. A learned potential proposed the structures, r²SCAN+rVV10 converged them, and any other method is a single point on those. This sort of step missed our check against measurements. Against 4 measured apparent activation energies, of silanes with silica's OH and of water with Al–CH₃, with zero-point terms added, r²SCAN+rVV10 was off by 0.27 eV on average (31% of their mean size), and too low in 2. On the same structures the error was 0.26 eV (30%) in HSE06-D3(BJ), 0.28 eV (33%) in rev-vdW-DF2, 0.48 eV (56%) in RPBE. Of 5 differences over 0.3 eV between those cases, r²SCAN+rVV10 had the right sign in 3, and was off by 0.45 eV (55%) on average. One reference was measured in supercritical CO₂, and one is our slope through two measured rates. No barrier of a metal precursor, or on a nitride, was checked. As a rough test of energies, one molecule's ligand exchanges in r²SCAN+rVV10 released this share of a whole cycle's measured heat, which includes the film's condensation: 72% for Al₂O₃. RPBE has no dispersion term, so can put a state that dispersion binds, as it does a large adsorbed molecule, far too high. The methods' agreement is therefore also counted without it."], "members": [{"member": "Cl", "note": "Its own record lists a doubt. Its largest rise ends at a product far above its lowest. In such a lowest product the bridging O usually keeps an H, and the graft can gain a further bond to the surface, which the value includes.", "r²SCAN+rVV10": 1.27, "HSE06-D3(BJ)": 1.32, "rev-vdW-DF2": 1.15, "RPBE": 1.16, "ωB97M-V": 1.39}, {"member": "NMe₂", "note": "Its own record lists a doubt. Its largest rise ends at a product far above its lowest. In such a lowest product the bridging O usually keeps an H, and the graft can gain a further bond to the surface, which the value includes.", "r²SCAN+rVV10": 0.22, "HSE06-D3(BJ)": 0.24, "rev-vdW-DF2": 0.23, "RPBE": 0.1, "ωB97M-V": 0.24}], "agreement": {"margin": 0.03, "all methods but RPBE": {"on_each_member's_sign": {"agree": 2, "disagree": 0}, "on_each_pair's_order": {"agree": 1, "disagree": 0}}, "all methods": {"on_each_member's_sign": {"agree": 2, "disagree": 0}, "on_each_pair's_order": {"agree": 1, "disagree": 0}}, "HSE06-D3(BJ) against r²SCAN+rVV10": {"on_each_member's_sign": {"agree": 2, "disagree": 0}, "on_each_pair's_order": {"agree": 1, "disagree": 0}, "mean_difference": 0.035, "mean_absolute_difference_as_percent_of_the_mean_size": 4.7, "mean_absolute_difference_in_changes_between_members_as_percent_of_their_mean_size": 2.9}, "rev-vdW-DF2 against r²SCAN+rVV10": {"on_each_member's_sign": {"agree": 2, "disagree": 0}, "on_each_pair's_order": {"agree": 1, "disagree": 0}, "mean_difference": -0.055, "mean_absolute_difference_as_percent_of_the_mean_size": 8.7, "mean_absolute_difference_in_changes_between_members_as_percent_of_their_mean_size": 12.4}, "ωB97M-V against r²SCAN+rVV10": {"on_each_member's_sign": {"agree": 2, "disagree": 0}, "on_each_pair's_order": {"agree": 1, "disagree": 0}, "mean_difference": 0.07, "mean_absolute_difference_as_percent_of_the_mean_size": 9.4, "mean_absolute_difference_in_changes_between_members_as_percent_of_their_mean_size": 9.5}, "RPBE against r²SCAN+rVV10": {"on_each_member's_sign": {"agree": 2, "disagree": 0}, "on_each_pair's_order": {"agree": 1, "disagree": 0}, "mean_difference": -0.115, "mean_absolute_difference_as_percent_of_the_mean_size": 15.4, "mean_absolute_difference_in_changes_between_members_as_percent_of_their_mean_size": 1.0}}}, {"quantity": "the largest rise on the whole way from the reactants to the products, any desorption included, in eV", "methods_and_checks": ["Plane-wave PAW DFT on slabs in the DFT code, with no zero-point terms. A learned potential proposed the structures, r²SCAN+rVV10 converged them, and any other method is a single point on those. This sort of step missed our check against measurements. Against 4 measured apparent activation energies, of silanes with silica's OH and of water with Al–CH₃, with zero-point terms added, r²SCAN+rVV10 was off by 0.27 eV on average (31% of their mean size), and too low in 2. On the same structures the error was 0.26 eV (30%) in HSE06-D3(BJ), 0.28 eV (33%) in rev-vdW-DF2, 0.48 eV (56%) in RPBE. Of 5 differences over 0.3 eV between those cases, r²SCAN+rVV10 had the right sign in 3, and was off by 0.45 eV (55%) on average. One reference was measured in supercritical CO₂, and one is our slope through two measured rates. No barrier of a metal precursor, or on a nitride, was checked. As a rough test of energies, one molecule's ligand exchanges in r²SCAN+rVV10 released this share of a whole cycle's measured heat, which includes the film's condensation: 72% for Al₂O₃. RPBE has no dispersion term, so can put a state that dispersion binds, as it does a large adsorbed molecule, far too high. The methods' agreement is therefore also counted without it."], "members": [{"member": "Cl", "note": "Its own record lists a doubt. Its largest rise ends at a product far above its lowest. In such a lowest product the bridging O usually keeps an H, and the graft can gain a further bond to the surface, which the value includes.", "r²SCAN+rVV10": 1.33, "HSE06-D3(BJ)": 1.32, "rev-vdW-DF2": 1.15, "RPBE": 1.16, "ωB97M-V": 1.39}, {"member": "NMe₂", "note": "Its own record lists a doubt. Its largest rise ends at a product far above its lowest. In such a lowest product the bridging O usually keeps an H, and the graft can gain a further bond to the surface, which the value includes.", "r²SCAN+rVV10": 1.43, "HSE06-D3(BJ)": 1.32, "rev-vdW-DF2": 1.28, "RPBE": 0.36, "ωB97M-V": 1.5}], "agreement": {"margin": 0.03, "all methods but RPBE": {"on_each_member's_sign": {"agree": 2, "disagree": 0}, "on_each_pair's_order": {"agree": 0, "disagree": 0, "too_close_to_tell": 1}}, "all methods": {"on_each_member's_sign": {"agree": 2, "disagree": 0}, "on_each_pair's_order": {"agree": 0, "disagree": 1}}, "HSE06-D3(BJ) against r²SCAN+rVV10": {"on_each_member's_sign": {"agree": 2, "disagree": 0}, "on_each_pair's_order": {"agree": 0, "disagree": 0, "too_close_to_tell": 1}, "mean_difference": -0.06, "mean_absolute_difference_as_percent_of_the_mean_size": 4.3, "mean_absolute_difference_in_changes_between_members_as_percent_of_their_mean_size": 100.0}, "rev-vdW-DF2 against r²SCAN+rVV10": {"on_each_member's_sign": {"agree": 2, "disagree": 0}, "on_each_pair's_order": {"agree": 1, "disagree": 0}, "mean_difference": -0.165, "mean_absolute_difference_as_percent_of_the_mean_size": 12.0, "mean_absolute_difference_in_changes_between_members_as_percent_of_their_mean_size": 30.0}, "ωB97M-V against r²SCAN+rVV10": {"on_each_member's_sign": {"agree": 2, "disagree": 0}, "on_each_pair's_order": {"agree": 1, "disagree": 0}, "mean_difference": 0.065, "mean_absolute_difference_as_percent_of_the_mean_size": 4.7, "mean_absolute_difference_in_changes_between_members_as_percent_of_their_mean_size": 10.0}, "RPBE against r²SCAN+rVV10": {"on_each_member's_sign": {"agree": 2, "disagree": 0}, "on_each_pair's_order": {"agree": 0, "disagree": 1}, "mean_difference": -0.62, "mean_absolute_difference_as_percent_of_the_mean_size": 44.9, "mean_absolute_difference_in_changes_between_members_as_percent_of_their_mean_size": 900.0}}}, {"quantity": "the saddle's energy from the gas, in eV"}, {"quantity": "the reaction energy, in eV", "methods_and_checks": ["Plane-wave PAW DFT on slabs in the DFT code, with no zero-point terms. A learned potential proposed the structures, r²SCAN+rVV10 converged them, and any other method is a single point on those. This sort of step missed our check against measurements. Against 4 measured apparent activation energies, of silanes with silica's OH and of water with Al–CH₃, with zero-point terms added, r²SCAN+rVV10 was off by 0.27 eV on average (31% of their mean size), and too low in 2. On the same structures the error was 0.26 eV (30%) in HSE06-D3(BJ), 0.28 eV (33%) in rev-vdW-DF2, 0.48 eV (56%) in RPBE. Of 5 differences over 0.3 eV between those cases, r²SCAN+rVV10 had the right sign in 3, and was off by 0.45 eV (55%) on average. One reference was measured in supercritical CO₂, and one is our slope through two measured rates. No barrier of a metal precursor, or on a nitride, was checked. As a rough test of energies, one molecule's ligand exchanges in r²SCAN+rVV10 released this share of a whole cycle's measured heat, which includes the film's condensation: 72% for Al₂O₃. RPBE has no dispersion term, so can put a state that dispersion binds, as it does a large adsorbed molecule, far too high. The methods' agreement is therefore also counted without it."], "members": [{"member": "Cl", "note": "Its own record lists a doubt. Its largest rise ends at a product far above its lowest. In such a lowest product the bridging O usually keeps an H, and the graft can gain a further bond to the surface, which the value includes.", "HSE06-D3(BJ)": -1.27, "rev-vdW-DF2": -1.06, "RPBE": -0.53, "ωB97M-V": -1.28}, {"member": "NMe₂", "note": "Its own record lists a doubt. Its largest rise ends at a product far above its lowest. In such a lowest product the bridging O usually keeps an H, and the graft can gain a further bond to the surface, which the value includes.", "HSE06-D3(BJ)": -2.29, "rev-vdW-DF2": -2.03, "RPBE": -0.93, "ωB97M-V": -2.55}]}]}